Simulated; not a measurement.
{"formula": "InAlN2", "space_group": "Pna2_1", "property": "self-trapping of a carrier as a small polaron", "of": {"carrier": "electron"}, "method": {"name": "r²SCAN supercell at one k-point, searched from several distortions in PBEsol, with the carrier's self-interaction avoided by taking its energy from an orbital of the distorted, neutral cell and its forces from a run with a twentieth of it", "program": "VASP 6.6.1, with our DFT code for the permittivities", "known_error": "In 34 cases in oxides and halides, of which only three were free holes, it agreed with measurement on whether a carrier traps itself."}, "notes": ["A starting distortion around a single atom was calculated for In, and for no other element.", "The remaining notes are on the crystal's structure and ground state.", "The gap in r²SCAN is typically 20 to 30% too narrow, by our tests."], "structure": {"cell": {"a": 5.714, "b": 6.646, "c": 5.359}, "sites": [["In", "4a", 0.0908, 0.1235, 0], ["Al", "4a", 0.0761, 0.6256, 0.0028], ["N", "4a", 0.0596, 0.6032, 0.3545], ["N", "4a", 0.1042, 0.147, 0.4061]], "relaxed_in": "r²SCAN", "starting_structure": "a calculated one from the Materials Project"}, "values": {"trapping_energy_eV": 0.0}, "ground_state": {"method": "r²SCAN", "program": "our DFT code", "energy_above_hull_meV_per_atom": 14, "magnetic_order": "none"}, "notes_on_the_results": {"notes": ["The supercell has 64 atoms, and its images lie 10.3 Å apart. In that cell, at one mean-value k-point, away from Γ, VASP relaxed two starting distortions with PBEsol, in which none bound the electron, and then the likeliest of them with r²SCAN. In r²SCAN, at that k-point, the undistorted cell's lowest empty orbital is 71% on N and 26% on In, counting only what lies within spheres about the atoms, which would miss much of it if it is s-like.", "No self-trapped electron was found. From the likeliest starting structure it spread too far to count as localised in both functionals, even when the forces that it exerts on the atoms were artificially increased. So the trapping energy is given as 0. A large polaron, wider than the cell, isn't ruled out."]}, "run_times": {"this_property": ["Our DFT code, r²SCAN single point (16 atoms, 48 k-points): 12 s on 4 vCPUs (Intel Xeon 6975P-C).", "Our DFT code, r²SCAN DFPT Γ-point phonons, permittivity and Born charges with their ground state (16 atoms, 72 k-points, further k-points of its own for the field's response): 5 s on one H100 GPU.", "pydefect, finite-size charge corrections: 2 s on 4 vCPUs (Intel Xeon)."]}}